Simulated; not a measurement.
{"pair": "Zr–Ta", "atomic_numbers": [40, 73], "series": ["Short-range repulsion between Zr and another atom", "Short-range repulsion between Ta and another atom"], "about": "The energy of two neutral atoms as they're pushed together, over that of the separate atoms in the same method. It sets how an ion scatters and slows in plasma etching, sputtering and implantation. Each value is that of the lowest electronic state found with the nuclei at rest. A real collision can be too fast to stay in that state, and can eject electrons, and in a solid the neighbours change the last few eV.", "method": "All-electron calculations in PySCF, spin-unrestricted, with scalar relativity (spin-free X2C), Gaussian nuclei, density fitting and no spin–orbit coupling. The basis is Dyall's uncontracted all-electron triple-zeta one, to which we added even-tempered diffuse functions, and d and f functions in its gaps. It has no counterpoise correction. Of the functionals, r²SCAN is the main one, and only ωB97M-V has a term for dispersion.", "search": "At each distance r²SCAN searched the spins and the numbers of filled σ, π, δ and φ orbitals, in the like double-zeta basis, with real orbitals and the symmetry C2v. It moved one electron at a time, tried the neighbouring distances' configurations and orbitals, and tried opposite spins on the two atoms. The other methods ranked up to twelve of its configurations within 2 eV of its lowest, in that basis. Its own lowest few and each of theirs were then run in the triple-zeta basis, where each method gives its lowest. They all start from r²SCAN's orbitals, so they can miss a state that it puts higher or lacks, as where Hartree–Fock would part the two spins further, or slide into another of the same symmetry. No solution's stability was tested, so one may be a saddle point, and too high. For each free atom, up to eight within 2 eV were run in every method. A d-block atom was also run from every high-spin filling of its s and d orbitals, and of their hybrids. Under about 100 eV, Hartree–Fock then made a like search of its own for the pair, and gives the lower of its two results. MP2 and CCSD(T) weren't run on that search's states.", "correlated_methods": "CCSD(T) is unrestricted MP2 in the triple-zeta basis, plus the difference between CCSD(T) and MP2 in the double-zeta one, without its highest empty orbitals. For the pair it's the lowest over the configurations that are lowest in r²SCAN, ωB97M-V or MP2. A run with an amplitude over 0.6 has broken down, and isn't counted, for the pair or for an atom. CCSD(T) also needs the same Hartree–Fock determinant in both bases. So under 100 eV it isn't given where a jump in the difference between their MP2 correlation energies suggests otherwise, as at about 0.2% of points. MP2 and CCSD(T) correlate the outer 39 of the 113 electrons, and are given only at distances where a gap still lies between those and the rest. In MP2 tests of four heavy pairs that freeze shallow shells, that raised the repulsion by up to 4% at 20 to 110 eV, and by up to 16% at a few eV.", "formulas": "ZBL, Kr–C and Molière aren't calculations of this pair. They're the general screened Coulomb formulas that simulators of sputtering and implantation use, with the last two on Firsov's screening length, as in SDTrimSP's manual (Mutzke et al., report IPP 2019-02).", "numerical_checks": "A sample of 89 pairs was searched again, about twice as widely. Atoms with open d shells are the hardest to search, and there is one such atom in 39 of those pairs, and two in 14. Of the sample's 1845 distances, the second search was over 0.05 eV lower at 5 (at worst by 0.08 eV, for Mg–La at 2.2 Å, or 4% of its energy of 2.11 eV), and the first at 4 (at worst by 0.12 eV, for Br–Zr at 2 Å, or 7.1% of its energy of -1.67 eV). At 24 test geometries of 12 pairs, a much finer grid, exact integrals on the same density, and dropping fewer nearly dependent functions each moved r²SCAN's repulsion by at most 0.004 eV, and at most 0.7%.", "lab_check": "This sort of pair hasn't been checked against measurements, which we have only for pairs of noble gases. Pairs of noble gases missed our check against 26 curves of 14 pairs, which were fitted to the scattering of fast beams between 1954 and 1974, and mostly come from one review (Leonas, Sov. Phys. Usp. 15, 266 (1973)). At the middles of those curves, from 0.4 to 78 eV, r²SCAN's closest approach is off by a mean 5.4% (the mark was 5%, the signed mean is +3.7% and the worst 13%), CCSD(T)'s by 5.4% and the ZBL formula's by 9.7%. In its changes between pairs, of a mean 0.61 Å, r²SCAN is off by 21% (the mark was a third), with the right sign in 219 of the 222 over 0.1 Å.", "doubts": ["CCSD(T) puts the free Zr atom's configuration that is lowest in r²SCAN 0.7 eV over another. So the two methods' curves end in unlike atoms, and r²SCAN's last few eV are less sure, as are the formulas' errors against them.", "All the methods lack spin–orbit coupling, which is strong in Ta. In rough tests of six pairs with W, Pt, Pb or Bi (smeared r²SCAN without spin, in the double-zeta basis), it raised the repulsion by 8 to 48% at 2 to 5 eV, and moved it by up to 5% near 35 eV, and by at most 0.6% over 200 eV. So the last few eV are probably too low, and the free atom's spin needn't be the real one's.", "Some of these results are doubtful; see the notes after them."], "free_atoms_in_r²SCAN": {"Zr": {"spin": 4, "highest_filled_level_eV": -3.19, "spin_in_other_methods": {"LDA": 2, "ωB97M-V": 2, "Hartree–Fock": 2, "MP2": 2, "CCSD(T)": 2}}, "Ta": {"spin": 3, "highest_filled_level_eV": -4.72}}, "energies_eV": [{"distance_Å": 0.35, "r²SCAN": 9828.3, "LDA": 9807.5, "PBE0": 9822.6, "ωB97M-V": 9828.2, "Hartree–Fock": 9832.3, "ZBL": 10811.6, "Kr–C": 9747.7, "Molière": 11136.5}, {"distance_Å": 0.4, "r²SCAN": 6741.3, "LDA": 6723.3, "PBE0": 6737.2, "ωB97M-V": 6741.8, "Hartree–Fock": 6748.7, "MP2": 6745.3, "CCSD(T)": 6747.3, "ZBL": 7434.7, "Kr–C": 6640.6, "Molière": 7936.5}, {"distance_Å": 0.45, "r²SCAN": 4737.5, "LDA": 4722.3, "PBE0": 4734.3, "ωB97M-V": 4737.8, "Hartree–Fock": 4744.4, "MP2": 4740.0, "CCSD(T)": 4742.2, "ZBL": 5257.7, "Kr–C": 4646.9, "Molière": 5774.9}, {"distance_Å": 0.5, "r²SCAN": 3349.0, "LDA": 3336.5, "PBE0": 3346.3, "ωB97M-V": 3349.1, "Hartree–Fock": 3353.5, "MP2": 3348.6, "CCSD(T)": 3351.0, "ZBL": 3803.4, "Kr–C": 3324.8, "Molière": 4266.9}, {"distance_Å": 0.6, "r²SCAN": 1751.0, "LDA": 1742.4, "PBE0": 1749.6, "ωB97M-V": 1751.4, "Hartree–Fock": 1754.2, "MP2": 1747.4, "CCSD(T)": 1750.4, "ZBL": 2097.8, "Kr–C": 1794.2, "Molière": 2406.4}, {"distance_Å": 0.7, "r²SCAN": 992.7, "LDA": 985.8, "PBE0": 992.0, "ωB97M-V": 993.5, "Hartree–Fock": 997.2, "MP2": 989.3, "CCSD(T)": 992.6, "ZBL": 1219.7, "Kr–C": 1021.1, "Molière": 1399.0}, {"distance_Å": 0.8, "r²SCAN": 589.6, "LDA": 583.7, "PBE0": 589.2, "ωB97M-V": 590.5, "Hartree–Fock": 595.6, "MP2": 586.5, "CCSD(T)": 589.9, "ZBL": 737.7, "Kr–C": 603.7, "Molière": 830.9}, {"distance_Å": 0.9, "r²SCAN": 356.0, "LDA": 351.0, "PBE0": 355.8, "ωB97M-V": 357.1, "Hartree–Fock": 362.9, "MP2": 352.9, "CCSD(T)": 356.7, "ZBL": 460.3, "Kr–C": 366.8, "Molière": 501.4}, {"distance_Å": 1.0, "r²SCAN": 216.5, "LDA": 212.1, "PBE0": 216.5, "ωB97M-V": 217.7, "Hartree–Fock": 224.0, "MP2": 213.5, "CCSD(T)": 217.4, "ZBL": 294.9, "Kr–C": 227.5, "Molière": 306.4}, {"distance_Å": 1.1, "r²SCAN": 132.8, "LDA": 129.1, "PBE0": 132.9, "ωB97M-V": 134.0, "Hartree–Fock": 140.1, "MP2": 130.1, "CCSD(T)": 133.8, "ZBL": 193.3, "Kr–C": 143.2, "Molière": 189.1}, {"distance_Å": 1.2, "r²SCAN": 81.98, "LDA": 78.55, "PBE0": 82.02, "ωB97M-V": 83.04, "Hartree–Fock": 88.92, "MP2": 79.33, "CCSD(T)": 82.94, "ZBL": 129.3, "Kr–C": 91.17, "Molière": 117.7}, {"distance_Å": 1.3, "r²SCAN": 49.81, "LDA": 46.63, "PBE0": 49.75, "ωB97M-V": 50.7, "Hartree–Fock": 56.33, "MP2": 47.37, "CCSD(T)": 50.72, "ZBL": 88.17, "Kr–C": 58.58, "Molière": 73.77}, {"distance_Å": 1.4, "r²SCAN": 29.28, "LDA": 26.26, "PBE0": 29.18, "ωB97M-V": 30.13, "Hartree–Fock": 35.57, "MP2": 26.8, "CCSD(T)": 30.03, "ZBL": 61.14, "Kr–C": 37.91, "Molière": 46.51}, {"distance_Å": 1.5, "r²SCAN": 16.29, "LDA": 13.41, "PBE0": 16.18, "ωB97M-V": 17.13, "Hartree–Fock": 22.26, "MP2": 13.72, "CCSD(T)": 16.87, "ZBL": 43.06, "Kr–C": 24.68, "Molière": 29.47}, {"distance_Å": 1.6, "r²SCAN": 8.236, "LDA": 5.472, "PBE0": 8.128, "ωB97M-V": 9.072, "Hartree–Fock": 13.48, "MP2": 5.551, "CCSD(T)": 8.624, "ZBL": 30.75, "Kr–C": 16.15, "Molière": 18.76}, {"distance_Å": 1.8, "r²SCAN": -0.14, "LDA": -2.573, "PBE0": -0.151, "ωB97M-V": 0.834, "Hartree–Fock": 5.001, "MP2": -2.09, "ZBL": 16.25, "Kr–C": 6.998, "Molière": 7.687}, {"distance_Å": 2.0, "r²SCAN": -2.71, "LDA": -5.041, "PBE0": -2.666, "ωB97M-V": -1.566, "Hartree–Fock": 1.974, "MP2": -4.679, "CCSD(T)": -2.437, "ZBL": 8.931, "Kr–C": 3.072, "Molière": 3.189}], "closest_approach": {"about": "The turning point of a head-on collision with that energy in the centre-of-mass frame, by interpolating each method's energies.", "values": [{"energy_eV": 1, "distance_Å": {"r²SCAN": 1.754, "LDA": 1.684, "PBE0": 1.753, "ωB97M-V": 1.792, "MP2": 1.692, "ZBL": 2.809, "Kr–C": 2.277, "Molière": 2.267}, "formulas'_errors_in_%_of_r²SCAN's_distance": {"ZBL": 60.2, "Kr–C": 29.8, "Molière": 29.3}, "of_the_methods_but_Hartree–Fock": {"spread_in_%_of_r²SCAN's_distance": 6.1, "against_ZBL": "all stop the atoms closer together"}}, {"energy_eV": 3, "distance_Å": {"r²SCAN": 1.697, "LDA": 1.643, "PBE0": 1.696, "ωB97M-V": 1.72, "Hartree–Fock": 1.909, "MP2": 1.647, "ZBL": 2.39, "Kr–C": 2.006, "Molière": 2.014}, "formulas'_errors_in_%_of_r²SCAN's_distance": {"ZBL": 40.8, "Kr–C": 18.2, "Molière": 18.7}, "of_the_methods_but_Hartree–Fock": {"spread_in_%_of_r²SCAN's_distance": 4.6, "against_ZBL": "all stop the atoms closer together"}}, {"energy_eV": 10, "distance_Å": {"r²SCAN": 1.574, "LDA": 1.537, "PBE0": 1.572, "ωB97M-V": 1.586, "Hartree–Fock": 1.659, "MP2": 1.539, "CCSD(T)": 1.58, "ZBL": 1.961, "Kr–C": 1.714, "Molière": 1.741}, "formulas'_errors_in_%_of_r²SCAN's_distance": {"ZBL": 24.6, "Kr–C": 8.9, "Molière": 10.6}, "of_the_methods_but_Hartree–Fock": {"spread_in_%_of_r²SCAN's_distance": 3.1, "against_ZBL": "all stop the atoms closer together"}}, {"energy_eV": 30, "distance_Å": {"r²SCAN": 1.396, "LDA": 1.378, "PBE0": 1.395, "ωB97M-V": 1.401, "Hartree–Fock": 1.437, "MP2": 1.381, "CCSD(T)": 1.4, "ZBL": 1.607, "Kr–C": 1.454, "Molière": 1.496}, "formulas'_errors_in_%_of_r²SCAN's_distance": {"ZBL": 15.2, "Kr–C": 4.2, "Molière": 7.2}, "of_the_methods_but_Hartree–Fock": {"spread_in_%_of_r²SCAN's_distance": 1.6, "against_ZBL": "all stop the atoms closer together"}}, {"energy_eV": 100, "distance_Å": {"r²SCAN": 1.159, "LDA": 1.152, "PBE0": 1.159, "ωB97M-V": 1.161, "Hartree–Fock": 1.174, "MP2": 1.153, "CCSD(T)": 1.161, "ZBL": 1.267, "Kr–C": 1.179, "Molière": 1.235}, "formulas'_errors_in_%_of_r²SCAN's_distance": {"ZBL": 9.3, "Kr–C": 1.8, "Molière": 6.5}, "of_the_methods_but_Hartree–Fock": {"spread_in_%_of_r²SCAN's_distance": 0.8, "against_ZBL": "all stop the atoms closer together"}}, {"energy_eV": 300, "distance_Å": {"r²SCAN": 0.934, "LDA": 0.931, "PBE0": 0.934, "ωB97M-V": 0.935, "Hartree–Fock": 0.939, "MP2": 0.932, "CCSD(T)": 0.935, "ZBL": 0.996, "Kr–C": 0.942, "Molière": 1.004}, "formulas'_errors_in_%_of_r²SCAN's_distance": {"ZBL": 6.6, "Kr–C": 0.8, "Molière": 7.5}, "of_the_methods_but_Hartree–Fock": {"spread_in_%_of_r²SCAN's_distance": 0.4, "against_ZBL": "all stop the atoms closer together"}}, {"energy_eV": 1000, "distance_Å": {"r²SCAN": 0.699, "LDA": 0.697, "PBE0": 0.699, "ωB97M-V": 0.699, "Hartree–Fock": 0.699, "MP2": 0.698, "CCSD(T)": 0.699, "ZBL": 0.739, "Kr–C": 0.704, "Molière": 0.764}, "formulas'_errors_in_%_of_r²SCAN's_distance": {"ZBL": 5.7, "Kr–C": 0.7, "Molière": 9.4}, "of_the_methods_but_Hartree–Fock": {"spread_in_%_of_r²SCAN's_distance": 0.2, "against_ZBL": "all stop the atoms closer together"}}, {"energy_eV": 3000, "distance_Å": {"r²SCAN": 0.516, "LDA": 0.516, "PBE0": 0.516, "ωB97M-V": 0.516, "Hartree–Fock": 0.516, "MP2": 0.516, "CCSD(T)": 0.516, "ZBL": 0.539, "Kr–C": 0.516, "Molière": 0.561}, "formulas'_errors_in_%_of_r²SCAN's_distance": {"ZBL": 4.3, "Kr–C": -0.1, "Molière": 8.6}, "of_the_methods_but_Hartree–Fock": {"spread_in_%_of_r²SCAN's_distance": 0.1, "against_ZBL": "all stop the atoms closer together"}}]}, "momentum_transfer_cross_section": {"about": "The classical scattering integral of 1 − cos θ over the impact area, at that energy in the centre-of-mass frame, by our own quadrature. A calculated curve counts only where it's positive, so the pair's attraction is left out. The nuclear stopping is the energy that the moving atom loses to one at rest, integrated over the impact area, and so is that area times half its loss in a head-on collision. It's for the elements' mean masses, and leaves out electronic stopping.", "values": [{"energy_eV": 100, "area_Å²": {"r²SCAN": 4.79, "LDA": 4.73, "PBE0": 4.79, "ωB97M-V": 4.81, "MP2": 4.75, "CCSD(T)": 4.82, "ZBL": 5.8, "Kr–C": 4.96, "Molière": 5.36}, "formulas'_errors_in_%_of_r²SCAN's_area": {"ZBL": 21.0, "Kr–C": 3.4, "Molière": 11.9}, "nuclear_stopping": {"Zr on Ta": {"energy_in_the_laboratory_eV": 150, "eV_Å²": {"r²SCAN": 321.0, "ZBL": 389.0}}, "Ta on Zr": {"energy_in_the_laboratory_eV": 298, "eV_Å²": {"r²SCAN": 637.0, "ZBL": 771.0}}}}, {"energy_eV": 300, "area_Å²": {"r²SCAN": 3.2, "LDA": 3.17, "PBE0": 3.2, "ωB97M-V": 3.2, "MP2": 3.18, "CCSD(T)": 3.2, "ZBL": 3.65, "Kr–C": 3.24, "Molière": 3.64}, "formulas'_errors_in_%_of_r²SCAN's_area": {"ZBL": 14.3, "Kr–C": 1.5, "Molière": 13.8}, "nuclear_stopping": {"Zr on Ta": {"energy_in_the_laboratory_eV": 451, "eV_Å²": {"r²SCAN": 643.0, "ZBL": 735.0}}, "Ta on Zr": {"energy_in_the_laboratory_eV": 895, "eV_Å²": {"r²SCAN": 1270.0, "ZBL": 1460.0}}}}, {"energy_eV": 1000, "area_Å²": {"r²SCAN": 1.86, "LDA": 1.85, "PBE0": 1.86, "ωB97M-V": 1.86, "MP2": 1.86, "CCSD(T)": 1.86, "ZBL": 2.07, "Kr–C": 1.88, "Molière": 2.19}, "formulas'_errors_in_%_of_r²SCAN's_area": {"ZBL": 11.3, "Kr–C": 0.9, "Molière": 17.6}, "nuclear_stopping": {"Zr on Ta": {"energy_in_the_laboratory_eV": 1504, "eV_Å²": {"r²SCAN": 1250.0, "ZBL": 1390.0}}, "Ta on Zr": {"energy_in_the_laboratory_eV": 2984, "eV_Å²": {"r²SCAN": 2470.0, "ZBL": 2750.0}}}}, {"energy_eV": 3000, "area_Å²": {"r²SCAN": 1.04, "LDA": 1.03, "PBE0": 1.04, "ωB97M-V": 1.04, "MP2": 1.04, "CCSD(T)": 1.04, "ZBL": 1.14, "Kr–C": 1.05, "Molière": 1.24}, "formulas'_errors_in_%_of_r²SCAN's_area": {"ZBL": 10.3, "Kr–C": 0.9, "Molière": 19.7}, "nuclear_stopping": {"Zr on Ta": {"energy_in_the_laboratory_eV": 4512, "eV_Å²": {"r²SCAN": 2080.0, "ZBL": 2300.0}}, "Ta on Zr": {"energy_in_the_laboratory_eV": 8951, "eV_Å²": {"r²SCAN": 4130.0, "ZBL": 4560.0}}}}]}, "electronic_states": {"about": "In r²SCAN. The screening is the energy as a share of the bare nuclei's repulsion. The spin is the excess of electrons with one spin over those with the other, or 2S. Where S² is well over S(S + 1), the determinant mixes several spin states, and its spin needn't be the true ground state's. Other methods' spins are given where their lowest configuration's differs. A dipole is positive if the second atom's end is. The next configuration's energy is over the lowest's, and is given only where one that was run lies within 1 eV. It has to differ in its numbers of σ, π, δ or φ electrons, or of doubly filled orbitals.", "values": [{"distance_Å": 0.35, "screening": 0.0818, "electrons": "40 σ, 47 π, 22 δ, 4 φ", "spin": 3, "S²": 3.78, "highest_filled_level_eV": -3.67, "dipole_D": -1.45, "spin_in_other_methods": {"Hartree–Fock": 5}, "next_configuration_eV": 0.07, "starts_tried": 22}, {"distance_Å": 0.4, "screening": 0.0641, "electrons": "40 σ, 48 π, 21 δ, 4 φ", "spin": 1, "S²": 0.76, "highest_filled_level_eV": -2.77, "dipole_D": 0.29, "next_configuration_eV": 0.49, "starts_tried": 16}, {"distance_Å": 0.45, "screening": 0.0507, "electrons": "41 σ, 48 π, 20 δ, 4 φ", "spin": 1, "S²": 0.75, "highest_filled_level_eV": -4.41, "dipole_D": -1.53, "starts_tried": 8}, {"distance_Å": 0.5, "screening": 0.0398, "electrons": "41 σ, 48 π, 20 δ, 4 φ", "spin": 1, "S²": 0.76, "highest_filled_level_eV": -4.92, "dipole_D": -0.44, "starts_tried": 6}, {"distance_Å": 0.6, "screening": 0.025, "electrons": "41 σ, 48 π, 20 δ, 4 φ", "spin": 1, "S²": 0.76, "highest_filled_level_eV": -4.5, "dipole_D": 0.75, "starts_tried": 5}, {"distance_Å": 0.7, "screening": 0.0165, "electrons": "41 σ, 48 π, 20 δ, 4 φ", "spin": 1, "S²": 0.75, "highest_filled_level_eV": -4.58, "dipole_D": 0.69, "starts_tried": 6}, {"distance_Å": 0.8, "screening": 0.0112, "electrons": "41 σ, 48 π, 20 δ, 4 φ", "spin": 1, "S²": 0.75, "highest_filled_level_eV": -5.09, "dipole_D": -0.07, "starts_tried": 6}, {"distance_Å": 0.9, "screening": 0.00762, "electrons": "41 σ, 48 π, 20 δ, 4 φ", "spin": 1, "S²": 0.75, "highest_filled_level_eV": -5.4, "dipole_D": -0.52, "next_configuration_eV": 0.26, "starts_tried": 6}, {"distance_Å": 1.0, "screening": 0.00515, "electrons": "42 σ, 47 π, 20 δ, 4 φ", "spin": 1, "S²": 0.75, "highest_filled_level_eV": -4.65, "dipole_D": -0.33, "starts_tried": 10}, {"distance_Å": 1.1, "screening": 0.00348, "electrons": "42 σ, 47 π, 20 δ, 4 φ", "spin": 1, "S²": 0.75, "highest_filled_level_eV": -4.38, "dipole_D": -0.37, "starts_tried": 11}, {"distance_Å": 1.2, "screening": 0.00234, "electrons": "42 σ, 47 π, 20 δ, 4 φ", "spin": 1, "S²": 0.75, "highest_filled_level_eV": -4.27, "dipole_D": -0.35, "next_configuration_eV": 0.28, "starts_tried": 32}, {"distance_Å": 1.3, "screening": 0.00154, "electrons": "42 σ, 48 π, 19 δ, 4 φ", "spin": 1, "S²": 0.75, "highest_filled_level_eV": -4.1, "dipole_D": -0.32, "next_configuration_eV": 0.56, "starts_tried": 31}, {"distance_Å": 1.4, "screening": 0.000975, "electrons": "42 σ, 48 π, 19 δ, 4 φ", "spin": 1, "S²": 0.75, "highest_filled_level_eV": -3.36, "dipole_D": -0.36, "starts_tried": 31}, {"distance_Å": 1.5, "screening": 0.000581, "electrons": "42 σ, 48 π, 19 δ, 4 φ", "spin": 1, "S²": 0.75, "highest_filled_level_eV": -2.87, "dipole_D": -0.47, "spin_in_other_methods": {"Hartree–Fock": 3}, "next_configuration_eV": 0.81, "starts_tried": 32}, {"distance_Å": 1.6, "screening": 0.000313, "electrons": "42 σ, 48 π, 19 δ, 4 φ", "spin": 1, "S²": 0.75, "highest_filled_level_eV": -2.56, "dipole_D": -0.65, "spin_in_other_methods": {"Hartree–Fock": 3}, "next_configuration_eV": 0.14, "starts_tried": 38}, {"distance_Å": 1.8, "screening": -5.98e-06, "electrons": "43 σ, 48 π, 18 δ, 4 φ", "spin": 1, "S²": 1.77, "highest_filled_level_eV": -3.68, "dipole_D": -2.85, "spin_in_other_methods": {"LDA": 3, "PBE0": 3, "ωB97M-V": 3, "Hartree–Fock": 3}, "next_configuration_eV": 0.47, "starts_tried": 37}, {"distance_Å": 2.0, "screening": -0.000129, "electrons": "43 σ, 48 π, 18 δ, 4 φ", "spin": 1, "S²": 1.77, "highest_filled_level_eV": -3.38, "dipole_D": -2.8, "spin_in_other_methods": {"LDA": 3, "PBE0": 3, "ωB97M-V": 3, "Hartree–Fock": 3}, "next_configuration_eV": 0.29, "starts_tried": 39}]}, "convergence_with_the_basis": [{"distance_Å": 0.5, "r²SCAN_eV": {"double_zeta": 3370.7, "triple_zeta": 3349.0, "quadruple_zeta": 3342.8}, "triple_over_quadruple_in_%": 0.2}, {"distance_Å": 0.9, "r²SCAN_eV": {"double_zeta": 359.5, "triple_zeta": 356.0, "quadruple_zeta": 353.5}, "triple_over_quadruple_in_%": 0.7}, {"distance_Å": 1.4, "r²SCAN_eV": {"double_zeta": 29.45, "triple_zeta": 29.28, "quadruple_zeta": 28.77}, "triple_over_quadruple_in_%": 1.8}, {"distance_Å": 1.6, "r²SCAN_eV": {"double_zeta": 8.398, "triple_zeta": 8.236, "quadruple_zeta": 8.009}, "triple_over_quadruple_in_%": 2.8}], "against_VASP": {"about": "How close VASP's PAW files can come. These are other runs than those above: r²SCAN without spin and with Fermi smearing of 0.3 eV, for the pair and its atoms, so that both codes treat spin and occupations alike. The values are free energies. VASP had its PBE-made files, a cubic box of 11 Å and the stated cutoff. Its error is against PySCF with all electrons, and includes those of its frozen cores, its overlapping spheres, its cutoff and its box, and that of PySCF's basis. The box's reached 3.5% in tests with Cs, at 3 eV. VASP's error is given as a percentage only where the all-electron repulsion is over 3 eV. A null is a run that didn't converge or finish, as VASP's may not where its spheres overlap far.", "values": [{"distance_Å": 1.1, "all_electrons_eV": 130.9, "VASP_eV": {"Zr_sv and Ta at 400 eV": 68.05, "Zr_sv and Ta_pv at 400 eV": 112.6, "Zr_sv_GW and Ta_sv_GW at 900 eV": 136.1}, "error_in_%": {"Zr_sv and Ta at 400 eV": -48.0, "Zr_sv and Ta_pv at 400 eV": -14.0, "Zr_sv_GW and Ta_sv_GW at 900 eV": 3.9}}, {"distance_Å": 1.2, "all_electrons_eV": 79.98, "VASP_eV": {"Zr_sv and Ta at 400 eV": 47.22, "Zr_sv and Ta_pv at 400 eV": 77.44, "Zr_sv_GW and Ta_sv_GW at 900 eV": 85.3}, "error_in_%": {"Zr_sv and Ta at 400 eV": -41.0, "Zr_sv and Ta_pv at 400 eV": -3.2, "Zr_sv_GW and Ta_sv_GW at 900 eV": 6.7}}, {"distance_Å": 1.3, "all_electrons_eV": 47.94, "VASP_eV": {"Zr_sv and Ta at 400 eV": 32.94, "Zr_sv and Ta_pv at 400 eV": 50.21, "Zr_sv_GW and Ta_sv_GW at 900 eV": 51.59}, "error_in_%": {"Zr_sv and Ta at 400 eV": -31.3, "Zr_sv and Ta_pv at 400 eV": 4.7, "Zr_sv_GW and Ta_sv_GW at 900 eV": 7.6}}, {"distance_Å": 1.4, "all_electrons_eV": 27.48, "VASP_eV": {"Zr_sv and Ta at 400 eV": 21.41, "Zr_sv and Ta_pv at 400 eV": 29.78, "Zr_sv_GW and Ta_sv_GW at 900 eV": 29.53}, "error_in_%": {"Zr_sv and Ta at 400 eV": -22.1, "Zr_sv and Ta_pv at 400 eV": 8.4, "Zr_sv_GW and Ta_sv_GW at 900 eV": 7.5}}, {"distance_Å": 1.5, "all_electrons_eV": 14.46, "VASP_eV": {"Zr_sv and Ta at 400 eV": 12.17, "Zr_sv and Ta_pv at 400 eV": 15.83, "Zr_sv_GW and Ta_sv_GW at 900 eV": 15.5}, "error_in_%": {"Zr_sv and Ta at 400 eV": -15.9, "Zr_sv and Ta_pv at 400 eV": 9.5, "Zr_sv_GW and Ta_sv_GW at 900 eV": 7.2}}, {"distance_Å": 1.6, "all_electrons_eV": 6.286, "VASP_eV": {"Zr_sv and Ta at 400 eV": 5.479, "Zr_sv and Ta_pv at 400 eV": 6.993, "Zr_sv_GW and Ta_sv_GW at 900 eV": 6.797}, "error_in_%": {"Zr_sv and Ta at 400 eV": -12.8, "Zr_sv and Ta_pv at 400 eV": 11.3, "Zr_sv_GW and Ta_sv_GW at 900 eV": 8.1}}, {"distance_Å": 1.8, "all_electrons_eV": -1.773, "VASP_eV": {"Zr_sv and Ta at 400 eV": -1.748, "Zr_sv and Ta_pv at 400 eV": -1.514, "Zr_sv_GW and Ta_sv_GW at 900 eV": -1.649}}, {"distance_Å": 2.0, "all_electrons_eV": -4.537, "VASP_eV": {"Zr_sv and Ta at 400 eV": -4.475, "Zr_sv and Ta_pv at 400 eV": -4.422, "Zr_sv_GW and Ta_sv_GW at 900 eV": -4.527}}, {"distance_Å": 2.2, "all_electrons_eV": -5.172, "VASP_eV": {"Zr_sv and Ta at 400 eV": -5.174, "Zr_sv and Ta_pv at 400 eV": -5.126, "Zr_sv_GW and Ta_sv_GW at 900 eV": -5.179}}, {"distance_Å": 2.4, "all_electrons_eV": -4.854, "VASP_eV": {"Zr_sv and Ta at 400 eV": -4.86, "Zr_sv and Ta_pv at 400 eV": -4.82, "Zr_sv_GW and Ta_sv_GW at 900 eV": -4.849}}]}, "notes_on_the_results": {"doubts": ["CCSD(T) isn't given at 1.8 Å, where it probably missed its lowest state.", "At 2 Å a coupled-cluster amplitude is over 0.25, so one determinant describes the pair poorly, and MP2 and CCSD(T) are less sure there.", "At 1.4, 1.5, 1.6, 2 Å MP2 is over 1.5 eV and over 10% from CCSD(T), so its second order isn't enough there."]}, "run_times": ["a free atom's levels in PySCF, in r²SCAN and then Hartree–Fock, to choose its frozen core, 2 runs (1 atoms): 7 to 37 s each on 16 vCPUs (AMD EPYC).", "all-electron runs of a free atom in PySCF: a search of its configurations in r²SCAN, and then LDA, PBE0, ωB97M-V, Hartree–Fock, MP2 and CCSD(T), 2 runs (1 atoms): 171 to 904 s each on 16 vCPUs (AMD EPYC, Intel Xeon).", "all-electron runs of the pair at each distance in PySCF: a search of its configurations in r²SCAN, and then LDA, PBE0, ωB97M-V, Hartree–Fock, MP2 and CCSD(T) (2 atoms): 13,935 s on 32 vCPUs (AMD EPYC).", "a search of the pair's configurations, in all-electron Hartree–Fock in PySCF (2 atoms): 5,923 s on 32 vCPUs (AMD EPYC).", "all-electron runs of a free atom in PySCF, from each high-spin filling of its s and d orbitals: r²SCAN, LDA, PBE0, ωB97M-V, Hartree–Fock, MP2 and CCSD(T), 2 runs (1 atoms): 260 to 294 s each on 16 vCPUs (AMD EPYC).", "all-electron r²SCAN single points without spin in PySCF, of the pair and its atoms (2 atoms): 421 s on 16 vCPUs (AMD EPYC)."]}